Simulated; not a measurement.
{"formula": "KGe3As3", "space_group": "Pnma", "property": "refractive index and optical absorption", "method": {"name": "r²SCAN+rVV10 by independent particles, moved to HSE06's gap, without excitons, local fields, phonons or spin–orbit coupling", "program": "dft", "known_error": "In our tests on 54 crystals with direct gaps over 1.2 eV, it missed the refractive index measured below the gap by 3% on average, while Abbe numbers were about a quarter too high, and absorption near the edge was often only half the measured."}, "notes": ["The onsets share the error of HSE06's gap. In our tests on 150 semiconductors to which it gave 1 to 4 eV, HSE06 missed the measured gap by 0.3 eV on average, and was up to about 1 eV too narrow in ionic ones.", "Coordinates of k are in the reciprocal axes of the conventional cell."], "caution": "Some of these results are doubtful; see the notes after them.", "values": {"refractive_index_at_long_wavelengths": 3.35, "electronic_permittivity": 11.2, "refractive_index_at_589_nm": 4.0, "refractive_index_at_589_nm_by_polarisation": {"along a": 3.93, "along b": 4.41, "along c": 3.66}, "birefringence_at_long_wavelengths": 0.332, "birefringence_at_589_nm": 0.747, "abbe_number": null, "onset_of_direct_absorption_at_1_per_μm_eV": 1.42, "onset_above_band_gap_eV": 0.25, "onset_of_direct_absorption_at_10_per_μm_eV": 2.27, "direct_absorption_at_589_nm_per_μm": 8.8, "efficiency_of_an_ideal_solar_cell_0.5_μm_thick_by_direct_absorption_percent": 26.0}, "structure": {"cell": {"a": 9.875, "b": 3.817, "c": 18.816}, "sites": [["K", "4c", 0.2367, 0.25, 0.0467], ["Ge", "4c", 0.0075, 0.25, 0.6305], ["Ge", "4c", 0.3267, 0.25, 0.3451], ["Ge", "4c", 0.3984, 0.25, 0.7457], ["As", "4c", 0.0231, 0.25, 0.8688], ["As", "4c", 0.1286, 0.25, 0.4203], ["As", "4c", 0.256, 0.25, 0.2221]], "relaxed_in": "r²SCAN+rVV10", "starting_structure": "a calculated one from the Materials Project"}, "ground_state": {"method": "r²SCAN+rVV10", "program": "dft", "energy_above_hull_meV_per_atom": 13, "magnetic_order": "none"}, "notes_on_the_results": {"notes": ["Every transition is moved up by 0.27 eV, which makes the least direct gap 1.30 eV, as in HSE06. The band gap in HSE06 is 1.16 eV, and without phonons nothing is absorbed between the two.", "The transition across r²SCAN+rVV10's least direct gap, at a point near k = (0.17, 0, 0), is weak: its Kane energy 2|p|²/m is 0.10 eV, as a mean over polarisations (0.00 along a, 0.00 along b and 0.31 along c). The first transition at that point whose mean Kane energy is 1 eV or more lies 1.16 eV higher.", "Some polarisation reaches 1 per μm at 1.36 eV, and at 1.60 eV all of them do, a spread of 0.24 eV. By axis, it is first reached at 1.38 eV along a, 1.60 eV along b and 1.36 eV along c.", "Up to 8 eV, the mean ε₂, smoothed by 0.1 eV, has a peak of 19 at 4.5 eV.", "Light of 589 nm lies above the direct gap, so the index there is the real part of a complex one, which we haven't tested and which can change fast with the wavelength. The mean index rises by 0.3421 from 656 to 486 nm, for an Abbe number of 8.8, which doesn't count, since the crystal absorbs at or near those wavelengths.", "Sunlight (AM1.5G) offers 41.7 mA/cm² above the band gap of 1.16 eV, of which a film 500 nm thick on a mirror, with no reflection at its front, absorbs 32.6 by direct transitions. With only the radiative loss of a perfect absorber with that gap, a film's efficiency would be 26.0%.", "The remaining notes are on the crystal's structure and ground state.", "The crystal lies 13 meV per atom above another structure of this formula, one built by analogy with a form of KSi₃As₃, in space group Pbam.", "At its size, the gap in r²SCAN+rVV10 is typically 20 to 40% too narrow, by our tests, and can be under half the real one."]}, "run_times": {"this_property": ["HSE06 single point with band energies (28 atoms, 18 k-points, bands at 10 k-points): 69 s on 32 vCPUs (AMD EPYC).", "r²SCAN+rVV10 single point with independent-particle optics (28 atoms, 48 k-points, 24-point k-mesh for the optics, 321 bands, k·p interpolation between the k-points): 63 s on 16 vCPUs (AMD EPYC).", "r²SCAN+rVV10 single point with independent-particle optics (28 atoms, 48 k-points, 1 k-point for the optics, 42 empty bands): 53 s on 16 vCPUs (AMD EPYC).", "Together these used 68 vCPU-minutes."]}}